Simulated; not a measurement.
{"formula": "BAs", "space_group": "F-43m", "property": "point defect", "of": {"defect": "interstitial Li"}, "method": {"name": "HSE06 supercell at one k-point, with the atoms relaxed from where r²SCAN left them after a search in PBEsol, and corrected for its size, with r²SCAN's changes of energy in a larger supercell of 128 atoms", "program": "VASP 6.6.1, with our DFT code for the band gap and the permittivities, and pydefect 0.10.1 for the correction", "known_error": "This sort of defect wasn't checked systematically, but donors' levels deeper than 0.1 eV were 0.3 eV from measured ones on average, and anion vacancies' 0.5 eV; those tests had no larger supercell and no relaxation in the hybrid."}, "notes": ["Charges from +1 to −1 were calculated, in a supercell of 54 atoms whose images lie 10.1 Å apart. There, at one mean-value k-point, away from Γ, VASP relaxed seven defect structures with PBEsol, and then, with r²SCAN, the best at each charge that the defect held. A relaxation stops, often at its first step in the second functional, once it is predicted to gain under 4 meV more in the first or 8 meV in the second, and that gain is counted. One that runs out of steps may have up to 50 meV left. The size correction (after Kumagai and Oba) uses a static permittivity of 9.4.", "Only the nearest neighbours are listed, so longer bonds may be left out.", "A shallow level's depth isn't the hybrid's own, since the model takes its mass and permittivity from the study in r²SCAN.", "The remaining notes are on the crystal's structure and ground state.", "The gap in r²SCAN is typically 20 to 30% too narrow, by our tests."], "caution": "Some of these results are doubtful; see the notes after them.", "structure": {"cell": {"a": 4.784}, "sites": [["B", "4a", 0, 0, 0], ["As", "4c", 0.25, 0.25, 0.25]], "relaxed_in": "r²SCAN", "starting_structure": "a measured one from the Crystallography Open Database"}, "values": {"host_band_gap_eV": 1.83, "stable_charges": [1, 0], "transition_levels": [{"charges": "+1/0", "above_valence_band_eV": 1.79, "below_conduction_band_eV": 0.04, "kind": "shallow donor"}]}, "ground_state": {"method": "r²SCAN", "program": "our DFT code", "energy_above_hull_meV_per_atom": 19, "magnetic_order": "none"}, "notes_on_the_results": {"notes": ["VASP then relaxed the perfect cell and two of the defect's structures in HSE06, on the same lattice. The perfect cell's atoms hardly moved. The valence-band top is the perfect cell's highest level, moved by r²SCAN's step from its k-point to the true top, and the gap of 1.8 eV is HSE06's by our DFT code.", "With r²SCAN, VASP also relaxed the states that are stable or nearly so in a larger supercell, of 128 atoms whose images lie 13.5 Å apart, and corrected them likewise. That changed their energies by −0.03 eV at +1. HSE06 wasn't run in that cell, and its energies at those charges are given the same changes.", "As the Fermi level rises through the gap, the defect's charge goes from +1 to 0. (+1/0) is shallow: no deeper state of its electron was found, and a hydrogen-like model with a calculated band mass of 0.29 free-electron masses binds it by roughly 0.045 eV. No negative state was found to be stable in the gap.", "Counting from the valence-band top, the study from r²SCAN's energies, in the same gap, has (+1/0) shallow, about 0.045 eV from the conduction-band bottom by a hydrogen-like model.", "At a charge of +1, it has 4 B at 2.09 to 2.13 Å and 6 As at 2.43 to 2.46 Å.", "In HSE06 some of the charge is in a band at a charge of 0, so that state is left out.", "The defect's own relaxation in HSE06 gained 0.00 eV at +1.", "These further numbers aren't settled. A state at a charge of 0 isn't counted, since some of the charge is in a band. If it is counted, then by HSE06's own states, at +1 and 0, (+1/0) lies 0.26 eV inside the conduction band. The energy of so spread an electron depends on the cell. At its one k-point, the perfect crystal's lowest empty level lies 0.70 eV above the conduction-band bottom, and the electron gains up to 0.18 eV by exchange with itself."]}, "run_times": {"this_property": ["Our DFT code, r²SCAN single point (2 atoms, 7×7×7 k-mesh): 3 s on 4 vCPUs (AMD EPYC).", "Our DFT code, HSE06 single point with band energies (2 atoms, 8×8×8 k-mesh, bands at 2 k-points): 8 s on 16 vCPUs (AMD EPYC).", "Our DFT code, r²SCAN single point with band energies (2 atoms, 9×9×9 k-mesh, bands at 4 k-points): 4 s on 4 vCPUs (AMD EPYC).", "Our DFT code, r²SCAN DFPT Γ-point phonons, permittivity and Born charges with their ground state (2 atoms, 7×7×7 k-mesh, 7×7×7 k-mesh for the density and further k-points of its own for the field's response): 9 s on 4 vCPUs (AMD EPYC).", "pydefect, finite-size charge corrections, 9 runs: 2 to 3 s each on 4 vCPUs, summing to 19 s.", "Its runs, timed or not, include those on the perfect crystal, and the semilocal search for the defect's structures."]}}